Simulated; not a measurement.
{"formula": "Ba2Zn3In4Sn", "space_group": "P-4m2", "property": "Bader charges", "method": {"name": "r²SCAN, with Bader's analysis of the density", "program": "our DFT code", "known_error": "In our tests on over 100 crystals, our DFT code's and VASP's mean charges of an element differed by 0.01 e in the median, and by about 0.3 e at most, in perchlorates, where our DFT code's match a calculation with all the electrons."}, "notes": ["Sites are numbered by element in the order of the structure's list, and are given only where an element's atoms differ by 0.05 e or more.", "A Bader charge is not an oxidation state: in a salt it's usually smaller, and in an alloy it also counts how the atoms share the space.", "Our own script averages the atoms' charges, and gives any maximum of the density on a bond between two like atoms of a non-metal or metalloid to those atoms.", "Electrons between the atoms, as in an electride, count as an atom's unless the density has a maximum there.", "The values leave out spin–orbit coupling."], "structure": {"cell": {"a": 4.758, "c": 11.791}, "sites": [["Ba", "2g", 0, 0.5, 0.2533], ["Zn", "1a", 0, 0, 0], ["Zn", "2g", 0, 0.5, 0.6282], ["In", "1c", 0.5, 0.5, 0.5], ["In", "1d", 0, 0, 0.5], ["In", "2g", 0, 0.5, 0.8575], ["Sn", "1b", 0.5, 0.5, 0]], "relaxed_in": "r²SCAN", "starting_structure": "a calculated one from the Alexandria database"}, "values": {"mean_charges_e": {"Ba": 1.23, "Zn": -0.32, "In": -0.27, "Sn": -0.42}, "charges_of_unlike_sites_e": {"Zn1": -0.22, "Zn2": -0.36, "In1": -0.24, "In2": -0.23, "In3": -0.31}, "mean_basin_volumes_Å3": {"Ba": 28.4, "Zn": 22.1, "In": 28.3, "Sn": 30.7}}, "ground_state": {"method": "r²SCAN", "program": "our DFT code", "energy_above_hull_meV_per_atom": 55, "magnetic_order": "none"}, "run_times": {"this_property": ["Our DFT code, r²SCAN single point with Bader charges (10 atoms, 384 k-points): 50 s on 4 vCPUs (AMD EPYC)."]}}